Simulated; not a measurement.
{"fragment": "CH3CH2CH3", "formula": "C3H8", "face": "ZrSi₂(021)", "about": "Part of a network of reactions for the thermal atomic layer deposition of ZrSi2 on itself. The slab was cut from the crystal at rev-vdW-DF2's lattice (a = 3.698, b = 14.789, c = 3.674 Å), and is 8.9 Å thick, with its lowest 56% of atoms held and Si outermost. In rev-vdW-DF2 it had the lowest surface energy, by only 2.8%, of 36 endings of 9 low-index faces that aren't polar, each in its smallest cell, at chemical potentials midway between those of the film's equilibria with its two neighbouring solids. In rev-vdW-DF2's tests of this slab with Cl, CO and an adatom, a finer k-mesh than the energies' moved an energy of adsorption by up to 0.02 eV (1.3%), a wider cell (where the site was the same) by 0.03 eV (2.3%), and more held layers by 0.10 eV (7.1%), where the percentages are of those energies' mean size. By rev-vdW-DF2's static energies this ending would take up more Si even at the film's Si-poor limit, so a lone fragment here binds to a face that would probably be partly covered.", "method": "Plane-wave PAW DFT. rev-vdW-DF2 made the structures and vibrations, from starts that learned potentials proposed, and r²SCAN+rVV10, optB88-vdW and RPBE are single points on those structures. optB88-vdW is close kin to rev-vdW-DF2, so their agreement shows little, and RPBE has no dispersion, so it binds large fragments too weakly. A star marks what is adsorbed. Each fragment is alone in its cell on a clean face, where a film that grows is crowded and rough. Energies are electronic, with no zero-point energy unless they say so. The slab is Zr18Si36, with its lowest 30 atoms held, in a cell of 0.92 nm² by 27.5 Å, with a dipole correction. Its k-mesh is 2×2 shifted for structures and 3×3 for energies, which are extrapolated from a Gaussian smearing of 0.2 eV. Each energy had a search for lower electronic states. rev-vdW-DF2's also tested for a magnet, and the other methods have spin only where it found one. Free molecules and solids were relaxed in rev-vdW-DF2 too, in cells and meshes of their own, and each method has one cutoff for them and the slab. Atoms count as bonded within 1.22 times the sum of their covalent radii plus 0.1 Å, and hollows of different stacking aren't told apart. Wavenumbers are with the slab held still, so by the reduced mass the stretch of a bond to one of its atoms is too low, by up to about half where that atom is much the lighter.", "search": "The learned potential PET-MAD relaxed 112 starts, which were made by docking it at random sites. It then tried 64 changes to the lowest. Another learned potential relaxed 144 more starts. DFT relaxed 5 of the proposed structures.", "known_errors": ["Against 9 binding energies of H, O and small molecules on Ru, Rh and Ir, derived from measurements, the mean absolute error was 0.33 eV (29% of the mean size) in rev-vdW-DF2, 0.49 (43%) in r²SCAN+rVV10, 0.33 (29%) in optB88-vdW and 0.29 (25%) in RPBE. In rev-vdW-DF2, all of them were too strong. RPBE's error is mostly that of NH₃ and two alkanes, which it binds too weakly or not at all. In rev-vdW-DF2, 7 differences between them of over 0.2 eV (0.61 on average) were 25% off, and 100% had the right sign. So rev-vdW-DF2 missed our pass mark (0.2 eV and 25%, with differences under 50% off and 85% right in sign). Trends between faces are barely tested. No measured case had a halogen, a precursor or a large ligand, or was on Mo or a compound.", "A random 75 early fragments were searched again, about three times as hard and from another seed. In rev-vdW-DF2 that found a state over 0.1 eV lower (3% of a mean formation energy) in 6 of them, by at most 0.8 eV. The larger ones among them had had about 50 to 65 starts on PET-MAD, where later ones have 112."], "adsorption_energy_eV": {"reaction": "CH3CH2CH3(g) → CH3CH2CH3*", "rev-vdW-DF2": -0.3, "r²SCAN+rVV10": -0.31, "optB88-vdW": -0.37, "RPBE": 0.21, "range": "0.58 eV, 195% of their mean size (0.07 eV without RPBE)", "signs": "differ, but only by RPBE's"}, "formation_energy_eV": {"reaction": "3 CH4(g) → CH3CH2CH3* + 2 H2(g)", "rev-vdW-DF2": 1.04, "r²SCAN+rVV10": 1.2, "optB88-vdW": 0.97, "RPBE": 1.81, "range": "0.84 eV, 67% of their mean size (0.23 eV without RPBE)", "signs": "agree"}, "desorption": {"about": "Whole, by detailed balance with an ideal gas, assuming that every collision sticks with no barrier, on 15 sites a nm². It may react sooner. The adsorbate's atoms vibrate harmonically on a rigid slab, with imaginary modes and those under 50 cm⁻¹ raised to that, which understates the entropy of what is loosely bound.", "°C": [200, 300, 400], "rev-vdW-DF2_zero_point_change_on_adsorbing_eV": 0.0, "free_energy_of_adsorption_at_10_Pa_eV": {"rev-vdW-DF2": [0.78, 1.0, 1.21], "r²SCAN+rVV10": [0.77, 0.99, 1.2], "optB88-vdW": [0.71, 0.93, 1.14]}, "log10_rate_constant_per_s": {"rev-vdW-DF2": [12.4, 12.8, 13.0], "r²SCAN+rVV10": [12.3, 12.7, 13.0], "optB88-vdW": [11.7, 12.2, 12.5], "range": [0.7, 0.6, 0.5]}, "unbound_at_this_structure_or_too_weakly_bound_for_a_rate_in": ["RPBE"]}, "in_rev-vdW-DF2": {"bonded": "no bond to the slab", "bonds_to_the_slab_Å": "none, and the nearest contact is 2.78 Å", "own_bonds_Å": {"C1–C5": 1.52, "C5–C8": 1.52}, "bader_charge_e": -0.04, "bader_charges_e": {"C1": 0.02, "C5": 0.06, "C8": 0.02}, "work_function_eV": {"clean": 4.95, "with_it": 4.7}, "largest_move_of_a_slab_atom_Å": 0.04, "wavenumbers_cm-1": "37 45 56 62 98 106 229 275 366 723 859 875 902 1046 1141 1164 1240 1308 1349 1368 1390 1431 1438 1450 1450 2768 2924 2927 2938 2985 2990 2994 2996", "poses_and_their_eV_above_it_on_the_structures_mesh": [["no bond to the slab", 0.0], ["no bond to the slab", 0.02]], "structure_Å": "C1 0.00 0.00 3.20; H2 -0.31 0.13 4.25; H3 0.87 -0.68 3.19; H4 -0.83 -0.50 2.67; C5 0.34 1.34 2.56; H6 -0.55 1.99 2.53; H7 0.61 1.16 1.49; C8 1.51 2.06 3.23; H9 1.74 3.01 2.72; H10 1.27 2.29 4.28; H11 2.42 1.44 3.22"}, "run_times": ["a search for a fragment's poses with the learned potential PET-MAD (65 atoms): 439 s on 16 vCPUs (Intel Xeon).", "relaxations with a learned potential, and not DFT (65 atoms): 24 s on one shared H100.", "rev-vdW-DF2 relaxation of a slab, 6 runs (54 to 65 atoms): 18 to 486 s each on 16 vCPUs (AMD EPYC, Intel Xeon).", "rev-vdW-DF2 single point on a slab, with a search for lower electronic states, 3 runs (54 to 65 atoms): 10 to 348 s each on 16 vCPUs (AMD EPYC, Intel Xeon).", "r²SCAN+rVV10 single point on a slab, with a search for lower electronic states, 2 runs (54 to 65 atoms): 61 to 227 s each on 16 vCPUs (AMD EPYC, Intel Xeon).", "optB88-vdW single point on a slab, with a search for lower electronic states, 2 runs (54 to 65 atoms): 26 to 75 s each on 16 vCPUs (AMD EPYC, Intel Xeon).", "RPBE single point on a slab, with a search for lower electronic states, 2 runs (54 to 65 atoms): 42 to 52 s each on 16 vCPUs (Intel Xeon).", "rev-vdW-DF2 force constants of an adsorbate by finite differences in the DFT code, 2 runs (65 atoms): 277 to 504 s each on 16 vCPUs (AMD EPYC, Intel Xeon)."]}